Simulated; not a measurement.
{"formula": "RbBiCl4", "space_group": "C2/c", "property": "band gap", "method": {"name": "HSE06, without phonons or spin–orbit coupling, but for the values that name the coupling", "program": "dft", "known_error": "In our tests on 56 compounds of Tl, Pb or Bi, HSE06 without spin–orbit coupling missed the measured gap by 0.5 eV on average, and was usually too wide."}, "notes": ["HSE06's band edges were sought on its k-mesh, at points where the ground state's bands lie at or near their edges, and where its own levels pointed to a narrower gap. So a place that symmetry doesn't fix is usually taken from those bands, and is only rough.", "The change that spin–orbit coupling makes to the gap is from HSE06 made self-consistent with it.", "In our tests on 16 gaps under 4 eV, HSE06 with the coupling was 0.2 eV narrower than measured on average, and it can be 1 eV narrower in an ionic crystal.", "Coordinates of k are in the reciprocal axes of the conventional cell."], "caution": "The crystal's structure or ground state is in some doubt; see the notes after the results.", "structure": {"cell": {"a": 7.214, "b": 18.798, "c": 6.163, "beta": 101.88}, "sites": [["Rb", "4e", 0, 0.1829, 0.25], ["Bi", "4e", 0, 0.4278, 0.25], ["Cl", "8f", 0.2185, 0.4525, 0.6582], ["Cl", "8f", 0.2389, 0.3294, 0.1853]], "relaxed_in": "r²SCAN+rVV10", "starting_structure": "a calculated one from the Open Quantum Materials Database"}, "values": {"band_gap_eV": 4.55, "gap_type": "direct", "valence_top_at": "near k = (0.56, 0, −0.05)", "conduction_bottom_at": "near k = (0.56, 0, −0.05)", "least_direct_gap_eV": 4.55, "band_gap_with_spin_orbit_eV": 3.55, "gap_type_with_spin_orbit": "indirect", "least_direct_gap_with_spin_orbit_eV": 3.59}, "ground_state": {"method": "r²SCAN+rVV10", "program": "dft", "energy_above_hull_meV_per_atom": 51, "band_gap_eV": 3.97, "band_gap_with_spin_orbit_eV": 3.02, "magnetic_order": "none"}, "notes_on_the_results": {"notes": ["The conduction bands are as low at the zone-boundary point k = (0.5, 0.5, 0), to within 0.01 eV.", "The remaining notes are on the crystal's structure and ground state.", "The crystal's relaxation moved far from the starting structure."]}, "run_times": {"this_property": ["HSE06 single point with band energies, 2 runs (12 atoms): 15 s (12 k-points, bands at 3 k-points) and 16 s (15 k-points, bands at 7 k-points) on 16 vCPUs (Intel Xeon).", "HSE06+SOC single point with band energies (12 atoms, 12 k-points, bands at 3 k-points): 96 s on 16 vCPUs (Intel Xeon).", "Together these used 34 vCPU-minutes."]}}